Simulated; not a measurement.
{"formula": "CsKTl2Te2", "space_group": "P-3m1", "property": "spin–orbit splittings at the band edges", "method": {"name": "r²SCAN with spin–orbit coupling", "program": "dft", "known_error": "In our tests on 11 semiconductors with no atom heavier than tellurium, r²SCAN's split-off energies were typically 5% under the measured ones (in Carrier and Wei, arXiv:cond-mat/0403409), while its gaps are usually too narrow, and its spin splittings have had only one test against measurement (Sakano et al., arXiv:1205.3005)."}, "notes": ["The bands, and so the gap, were made self-consistent with spin–orbit coupling, with no atom moved.", "The crystal has an inversion, which with time reversal keeps every level twofold, so no band's spins are split.", "The remaining notes are on the crystal's structure and ground state.", "The gap in r²SCAN+rVV10 is typically 20 to 30% too narrow, by our tests.", "With spin–orbit coupling a gap in r²SCAN+rVV10 is usually too narrow, so it needn't be nearer the real one than the gap without."], "structure": {"cell": {"a": 5.785, "c": 7.894}, "sites": [["Cs", "1a", 0, 0, 0], ["K", "1b", 0, 0, 0.5], ["Tl", "2d", "1/3", "2/3", 0.2972], ["Te", "2d", "1/3", "2/3", 0.7129]], "relaxed_in": "r²SCAN+rVV10", "starting_structure": "a calculated one from the Alexandria database"}, "values": {"r²SCAN_gap_without_the_coupling_eV": 1.59, "r²SCAN_gap_with_the_coupling_eV": 1.11, "valence_top_at": "H", "conduction_bottom_at": "A", "valence_spin_splitting_meV": 0, "valence_spin_splitting_coefficient_α_eV_Å": 0, "conduction_spin_splitting_meV": 0, "conduction_spin_splitting_coefficient_α_eV_Å": 0}, "ground_state": {"method": "r²SCAN+rVV10", "program": "dft", "energy_above_hull_meV_per_atom": 22, "magnetic_order": "none"}, "notes_on_the_results": {"notes": ["Without the coupling, neither edge is a threefold level that lies clear of the other bands, so no split-off energy is given."]}, "run_times": {"this_property": ["r²SCAN single point, 2 runs (6 atoms): 4 s (48 k-points) and 7 s (240 k-points) on 4 vCPUs (Intel Xeon).", "r²SCAN single point with band energies, 4 runs (6 atoms, 48 k-points): from 7 s (bands at 40 k-points) to 7 s (bands at 30 k-points) on 4 vCPUs (Intel Xeon), summing to 28 s.", "r²SCAN+SOC single point with band energies (6 atoms, 48 k-points, with a search for the band edges over many further k-points): 5 s on 16 vCPUs (Intel Xeon).", "Together these used 3.9 vCPU-minutes."]}}